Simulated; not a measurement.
{"reaction": "ZnH(OMe) → Zn + MeOH", "what": "Reductive elimination of H–OMe from hydrido(methoxo)zinc, in the gas", "ligands": {"OMe": "methoxo"}, "about": "Each species is calculated as one uncharged molecule in vacuum, in its lowest form found, whatever its form in a real solid, liquid or vapour. Molecules are chosen to fill series, and some have never been made.", "series": ["Reductive elimination of H–OMe from MH(OMe), in the gas", "Reductive elimination of H–X from ZnHX, in the gas"], "method": {"program": "The DFT code, in Gaussian basis sets, with all electrons and scalar relativity (X2C).", "structures": "Shapes, conformers and spins were searched with the learned potential OrbMol-v2. The lowest few of each spin were then relaxed in PBE0-D3(BJ), which also gave the harmonic vibrations. That used x2c-TZVPPall on C and H, and the energies' basis on other atoms.", "energies": "Single points on those structures, each with a search for lower electronic states, in x2c-TZVPPall (quadruple zeta from K on) with added diffuse functions, and with no counterpoise correction. Open shells are unrestricted, and so is a singlet where that lowers it. Each species has the spin that is lowest in ωB97M-V, which is the main method. ωB97M(2) is a double hybrid.", "CCSD(T)": "On restricted Hartree–Fock orbitals, in x2c-TZVPPall, plus MP2's change on going to x2c-QZVPPall with added diffuse functions. Hf to Hg instead have cc-pwCVTZ-PP and cc-pwCVQZ-PP, with core potentials. The valence is correlated, with any shells just under it, and the rest is frozen. It isn't extrapolated to a complete basis.", "thermal_terms": "An ideal gas at 1 bar, of rigid rotors with PBE0-D3(BJ)'s unscaled harmonic vibrations. The entropy of modes under about 100 cm⁻¹ is damped by Grimme's formula. Only one conformer counts, so entropies and free energies of floppy molecules are rough. All the methods share these terms, and the spin–orbit shift.", "charges_and_bond_orders": "Intrinsic charges and spin populations come from the DFT code's own form of intrinsic atomic orbitals, and bond orders are Wiberg–Mayer indices in similar orbitals.", "spin_orbit_coupling": "Only degenerate radicals' first-order lowering is counted, from their PBE0 orbitals, or for a free atom from the DFT code's built-in PBE atom."}, "check_against_measurements": "This reaction counts as unchecked, as the check had too few cases like it. On 16 measured enthalpies of reductive elimination (of H2, CH4, SiH4 or a halogen, mostly from groups 13 and 14), ωB97M-V is off by a mean of 11 kJ/mol (3.7%), and passes the marks that were set beforehand.", "check_of_the_search": "Of 139 random reactions that were searched again, with 2.5 times the effort and other random starts, 0 of 263 species and 2 of 32 saddles came out over 4 kJ/mol lower. The largest fall in a barrier was 41 kJ/mol (13%). The reaction enthalpies moved by a mean of 0.1 kJ/mol (0.04%). That leaves out 1 whose repeat hadn't ended.", "products_less_reactants": {"enthalpy_at_298_K_kJ_per_mol": {"ωB97M-V": 20.3, "PBE0-D3(BJ)": 19.0, "r²SCAN-D4": 43.0, "ωB97M(2)": 26.1, "CCSD(T)": 29.7}, "agreement": "The 5 values agree on its sign. They span 24 kJ/mol, or 119% of ωB97M-V's.", "its_parts_kJ_per_mol": {"ωB97M-V electronic energy": 8.3, "spin–orbit shift": 0.0, "PBE0-D3(BJ) zero-point energy": 9.9, "heating to 298 K": 2.1}, "PBE0-D3(BJ)_entropy_at_298_K_J_per_mol_K": 103, "ωB97M-V_Gibbs_energy_at_1_bar_kJ_per_mol": {"298 K": -10, "500 K": -32, "700 K": -53}, "D3(BJ)_dispersion's_part_of_PBE0's_value_kJ_per_mol": 3.6}, "barrier": {"path": "One step, in the reactant's spin, in which a hydrogen moves from the centre to the ligand, which leaves. No other mechanism was searched, and one may be faster.", "search": "It's the lowest found in 24 tries with the learned potential OrbMol-v2, refined in PBE0-D3(BJ). It was followed downhill to both sides in PBE0-D3(BJ) too.", "check_against_measurements": "This reaction counts as unchecked, as the check had too few cases like it. A check on 9 measured activation energies (of β-hydride elimination from alkyls of B, Al and Ga, and of the decay of SiH4, Si2H6 and GeH4) missed its marks, as only 5 gave a saddle in PBE0. With ωB97M-V added for such saddles, 9 of the same cases give one, and ωB97M-V is off by a mean of 10 kJ/mol (6.3%), and most on Si2H6, whose saddle lies under its products. Its changes between like molecules are 83% off, and too few are clear for a verdict.", "from_the_separate_reactants_to_the_saddle_without_tunnelling": {"enthalpy_at_298_K_kJ_per_mol": {"ωB97M-V": 266.0, "PBE0-D3(BJ)": 248.9, "r²SCAN-D4": 241.6, "ωB97M(2)": 265.9, "CCSD(T)": 252.3}, "agreement": "The 5 values agree on its sign. They span 24 kJ/mol, or 9% of ωB97M-V's.", "its_parts_kJ_per_mol": {"ωB97M-V electronic energy": 274.7, "spin–orbit shift": 0.0, "PBE0-D3(BJ) zero-point energy": -9.8, "heating to 298 K": 1.0}, "PBE0-D3(BJ)_entropy_at_298_K_J_per_mol_K": 15, "ωB97M-V_Gibbs_energy_at_1_bar_kJ_per_mol": {"298 K": 262, "500 K": 259, "700 K": 257}, "D3(BJ)_dispersion's_part_of_PBE0's_value_kJ_per_mol": 0.0}, "saddle_in_PBE0-D3(BJ)": {"imaginary_wavenumber_cm⁻¹": 1087, "breaking": [{"bond": "Zn–H", "length_Å": 1.612, "order": 0.65}, {"bond": "Zn–O", "length_Å": 1.928, "order": 0.35}], "forming": [{"bond": "O–H", "length_Å": 1.666, "order": 0.32}], "moving_hydrogen's_intrinsic_charge_e": -0.07, "centre's_intrinsic_charge_e": 0.73, "atoms_Å": "Zn 0.000 0.000 0.000; H -0.497 1.229 -0.917; C -1.971 2.325 1.225; O -1.317 1.304 0.532; H -2.356 1.940 2.177; H -1.302 3.165 1.447; H -2.827 2.699 0.653"}}, "rates": {"method": "Transition-state theory for this one path, with no tunnelling or recrossing. It's capped where the step or its reverse would outrun the collisions of hard spheres 5 Å across. It's the forward rate alone, in the high-pressure limit, so a small molecule at a reactor's pressure can be far slower, and a surface far faster. The rates aren't checked against measurements, and an error of 10 kJ/mol changes one 8-fold at 300 °C. The methods share their entropies, whose error can be tenfold too, and isn't in the spread.", "200 °C": {"log10_of_the_rate_per_s": {"ωB97M-V": -15.6, "PBE0-D3(BJ)": -13.8, "r²SCAN-D4": -13.0, "ωB97M(2)": -15.6, "CCSD(T)": -14.1}, "spread_across_methods_in_powers_of_ten": 2.7, "in_ωB97M-V": {"set_by": "the saddle", "ΔH_kJ_per_mol": 266, "log10_of_the_prefactor_of_exp(−ΔH/RT)_per_s": 13.7}}, "300 °C": {"log10_of_the_rate_per_s": {"ωB97M-V": -10.5, "PBE0-D3(BJ)": -8.9, "r²SCAN-D4": -8.2, "ωB97M(2)": -10.5, "CCSD(T)": -9.2}, "spread_across_methods_in_powers_of_ten": 2.2, "in_ωB97M-V": {"set_by": "the saddle", "ΔH_kJ_per_mol": 265, "log10_of_the_prefactor_of_exp(−ΔH/RT)_per_s": 13.7}}, "400 °C": {"log10_of_the_rate_per_s": {"ωB97M-V": -6.8, "PBE0-D3(BJ)": -5.5, "r²SCAN-D4": -4.9, "ωB97M(2)": -6.8, "CCSD(T)": -5.8}, "spread_across_methods_in_powers_of_ten": 1.9, "in_ωB97M-V": {"set_by": "the saddle", "ΔH_kJ_per_mol": 265, "log10_of_the_prefactor_of_exp(−ΔH/RT)_per_s": 13.7}}}, "species": [{"species": "ZnH(OMe)", "name": "hydrido(methoxo)zinc", "formula": "CH4OZn", "spin": "singlet", "starts_relaxed": {"by the learned potential": 32, "by DFT, until clearly higher": 3}, "in_PBE0-D3(BJ)": {"bonds_to_the_centre": [{"ligand": "H", "count": 1, "distances_Å": {"Zn–H": 1.495}, "bond_order": 0.68, "relaxed_force_constant_N_per_m": 244, "ligand's_intrinsic_charge_e": -0.44}, {"ligand": "OMe", "count": 1, "distances_Å": {"Zn–O": 1.759}, "bond_order": 0.38, "relaxed_force_constant_N_per_m": 352, "ligand's_intrinsic_charge_e": -0.76}], "angles_degrees": {"H–Zn–O": [175]}, "centre's_charge_e": {"intrinsic": 1.2, "Bader": 0.94}, "dipole_moment_D": 1.13, "highest_filled_level_eV": -7.35, "orbital_gap_eV": 6.81, "zero_point_energy_kJ_per_mol": 125.3, "entropy_at_298_K_J_per_mol_K": 296, "strongest_harmonic_infrared_bands_[cm⁻¹,km/mol]": [[489, 71], [503, 73], [1149, 205], [2044, 88], [2980, 118]], "atoms_Å": "Zn 0.000 0.000 0.000; H 1.025 -0.947 -0.536; C -1.463 1.716 1.744; O -1.270 1.111 0.498; H -1.622 0.987 2.549; H -0.622 2.358 2.038; H -2.355 2.349 1.696"}}, {"species": "Zn", "name": "zinc atom", "formula": "Zn", "spin": "singlet", "spins_tried": ["singlet", "triplet"], "in_PBE0-D3(BJ)": {"dipole_moment_D": 0.0, "highest_filled_level_eV": -6.69, "orbital_gap_eV": 6.14, "zero_point_energy_kJ_per_mol": 0.0, "entropy_at_298_K_J_per_mol_K": 161, "atoms_Å": "Zn 0.000 0.000 0.000"}}, {"species": "MeOH", "name": "methanol", "formula": "CH4O", "smiles": "CO", "spin": "singlet"}], "run_times": ["search over shapes, conformers and spins, with the learned potential OrbMol-v2, 2 runs (6 to 7 atoms): 13 to 37 s each on 4 vCPUs (AMD EPYC).", "PBE0-D3(BJ) relaxations and vibrations, in the DFT code, 3 runs (1 to 7 atoms): 7 to 137 s each on 4 vCPUs (AMD EPYC).", "single points in four functionals, with PBE0's charges and bond orders, in the DFT code, 4 runs (1 to 7 atoms): 11 to 71 s each on 4 vCPUs (AMD EPYC).", "CCSD(T) in a triple-zeta basis, and MP2 in a quadruple-zeta one, in the DFT code, 2 runs (7 atoms): 21 to 22 s each on 8 vCPUs (AMD EPYC).", "CCSD(T) in a triple-zeta basis, and MP2 in a quadruple-zeta one, in the DFT code, 2 runs (1 to 6 atoms): 3 to 5 s each on 4 vCPUs (AMD EPYC).", "search for the saddle point, with the learned potential OrbMol-v2 (7 atoms): 73 s on 4 vCPUs (Intel Xeon).", "PBE0-D3(BJ) saddle search and vibrations, in the DFT code (7 atoms): 146 s on 4 vCPUs (AMD EPYC)."]}